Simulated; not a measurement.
{"formula": "VNiZn2", "space_group": "P4mm", "property": "magnetic ground state among collinear orders", "method": {"name": "r²SCAN", "program": "dft", "known_error": "On metals of V to Ni other than oxides and halides in our tests, it told rightly whether a magnet has a net moment or is an antiferromagnet in 82 of 96, made strong magnets' net moments 14% too large on average, and gave moments to 13 of 22 that have no magnetic order. Its competing phases and elements may have used any of our builds. Put on one zero, their energies agreed within 0.13 meV per atom in nine of ten, but about one magnetic run in fifty ended in another state."}, "notes": ["The moments are spins alone, and a site's is that within a sphere whose radius is about 0.4 of its atom's shortest bond.", "Plain r²SCAN's moments in the antiferromagnetic metals that we tested were about right where the measured ones are large, but 1 to 2 μB too high where those are about 2 μB or less. Plain r²SCAN also gives moments, small or large, to many metals that have no magnetic order."], "caution": "Some of these results are doubtful; see the notes after them.", "values": {"magnetic_order": "antiferromagnetic", "kind_of_order_is_decided_in_this_method": true, "net_moment_μB_per_formula_unit": 0.0, "site_moments_μB": {"V": [1.25, -1.25]}, "list_of_orders": [{"order": "the ground state's order (spins opposed in all of the V–V pairs at 2.61 Å, none at 7.38 Å and all at 7.41 Å)", "energy_meV_per_magnetic_atom": -54}, {"order": "spins opposed in all of the V–V pairs at 2.61 Å, none at 7.38 Å and none at 7.41 Å (0.9 μB on V)", "energy_meV_per_magnetic_atom": -30}, {"order": "spins opposed in half of the V–V pairs at 2.61 Å, none at 7.38 Å and none at 7.41 Å", "energy_meV_per_magnetic_atom": -4.8}, {"order": "no moments", "energy_meV_per_magnetic_atom": 0}]}, "structure": {"cell": {"a": 2.638, "c": 7.336}, "sites": [["V", "1a", 0, 0, 0], ["Ni", "1b", 0.5, 0.5, 0.2352], ["Zn", "1a", 0, 0, 0.4627], ["Zn", "1b", 0.5, 0.5, 0.7314]], "relaxed_in": "r²SCAN", "starting_structure": "a calculated one from the Alexandria database"}, "ground_state": {"method": "r²SCAN", "program": "dft", "energy_above_hull_meV_per_atom": 51}, "notes_on_the_results": {"notes": ["By their coarse meshes of k-points, the list's energies can be several meV off.", "Spins are opposed in all of the V–V pairs at 2.64 Å and in none at 3.73 Å. The spins form alternating (111) layers, 1.8 Å apart. Only some starts reach its moments, and DFT often gives such a metal moments that the real one lacks, so this one's may not be real.", "This is the lowest state found from nine collinear starts. The list's distances and energies, per V, are from rougher runs with fewer k-points, on the structure relaxed from parallel spins. With the two compared states relaxed and with the full k-points, this state lies 65 meV per V below the state without moments."]}}